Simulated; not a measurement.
{"formula": "BiCuPdSe3", "space_group": "P2_12_12_1", "property": "electric field gradients and quadrupole couplings", "method": {"name": "r²SCAN", "program": "dft", "known_error": "In our tests on 74 crystals, 83 quadrupole couplings of various elements lay typically 10% from the measured ones, and within 25% four times in five, though small ones can be far off."}, "notes": ["The gradients are for atoms at rest. Vzz is the tensor's principal value of largest size. A coupling is the size of eQVzz/h, for the isotope's tabulated quadrupole moment Q (Stone, IAEA, INDC(NDS)-0833, 2021, and for Bi arXiv:2503.19488). A site's number counts its element's sites in the structure's order. The gradients are calculated with harder PAW data than usual, which can change the gradients at elements other than Bi by about a tenth.", "Spin–orbit coupling is left out, which can move the gradients at and beside Bi. In our tests it moved some heavy elements' by next to nothing, and Bi's in Bi₂Se₃ by over half.", "The remaining notes are on the crystal's structure and ground state.", "r²SCAN puts Cu's and Ag's filled d levels too high, so such a compound's gap is typically 0.6 to 1.1 eV too narrow, and can close."], "caution": "The crystal's structure or ground state is in some doubt; see the notes after the results.", "values": {"sites": {"Bi": {"Vzz_1e21_V_per_m2": -28.8, "asymmetry": 0.65, "Vzz_axis": "at 51° to its shortest bond (to Se)", "isotope": "209Bi", "quadrupole_coupling_size_MHz": 294, "highest_NQR_line_MHz": 47.2}, "Cu": {"Vzz_1e21_V_per_m2": 2.46, "asymmetry": 0.39, "isotope": "63Cu", "quadrupole_coupling_size_MHz": 13.1, "highest_NQR_line_MHz": 6.71}, "Pd": {"Vzz_1e21_V_per_m2": null}, "Se1": {"Vzz_1e21_V_per_m2": -18.6, "asymmetry": 0.27}, "Se2": {"Vzz_1e21_V_per_m2": -16.4, "asymmetry": 0.46}, "Se3": {"Vzz_1e21_V_per_m2": -6.37, "asymmetry": 0.56}}}, "structure": {"cell": {"a": 5.125, "b": 8.054, "c": 13.437}, "sites": [["Bi", "4a", 0.0879, 0.1216, 0.1326], ["Cu", "4a", 0.0301, 0.1147, 0.4393], ["Pd", "4a", 0.0068, 0.6342, 0.7503], ["Se", "4a", 0.2284, 0.1331, 0.9124], ["Se", "4a", 0.2331, 0.6331, 0.9142], ["Se", "4a", 0.2463, 0.3822, 0.7026]], "relaxed_in": "r²SCAN", "starting_structure": "a measured one from the Crystallography Open Database"}, "ground_state": {"method": "r²SCAN", "program": "dft", "energy_above_hull_meV_per_atom": 0, "magnetic_order": "none"}, "notes_on_the_results": {"notes": ["In 10²¹ V/m², Vzz comes out as +2.41 (asymmetry 0.36) at Pd. That isn't given as a value, since it's what is left of large parts that cancel, on which our codes have disagreed.", "By Löwdin's projections, Bi's p orbital along the axis of Vzz holds 0.89 electrons, and the two across it 0.78 each on average. These counts move charge from anions to cations, so they compare only between sites with like neighbours, and to about 0.03 electron. In our tests an imbalance of under 0.2 electron followed the gradient poorly.", "The remaining notes are on the crystal's structure and ground state.", "The ground state's band edges weren't searched for again with spin–orbit coupling, so its gap with that may be too wide."]}, "run_times": {"this_property": ["r²SCAN single point with electric field gradients (24 atoms, 72 k-points, 800 eV cutoff): 90 s on 16 vCPUs (AMD EPYC).", "r²SCAN single point (24 atoms, 72 k-points): 53 s on 16 vCPUs (AMD EPYC).", "Together these used 38 vCPU-minutes."]}}